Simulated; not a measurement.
{"formula": "La2Rh4PtGe3", "space_group": "P-4m2", "property": "optical response and colour of a metal", "method": {"name": "r²SCAN", "program": "dft", "known_error": "In our tests on 21 metals, its reflectance near 633 nm missed the measured one by 4 percentage points in the median, but by 19 to 28 in copper, TiN and AuAl₂, and in an earlier test by 38 in VN."}, "notes": ["The spectrum is that of independent particles, without local fields or spin–orbit coupling. The free electrons' damping isn't calculated, but taken as 0.1 eV. The transitions between bands are smeared by 0.1 eV, and their lifetimes, which would smooth peaks and dips, are left out.", "A reflectance is a flat surface's at normal incidence, and the colour is that of its mirror reflection in daylight. They and ε are means over polarisations. The film is free-standing and has that mean ε, and the sunlight is AM1.5G. The sphere is far smaller than the wavelength, and a value for a range is a mean over photon energy.", "r²SCAN misplaces the f levels of La, so the transitions from or to them are unreliable.", "The lowest plasmon is taken as the first energy at which ε₁ rises through zero with an ε₂ under 2, or under 5 if that zero is sharp. The strongest peak of energy loss can lie far higher. Over 8 eV ε₁ often grazes zero, so the plasmon can be many eV wide, and another zero could have counted. Its energy hasn't been tested against measurement."], "values": {"unscreened_plasma_energy_of_free_electrons_eV": 3.19, "least_unscreened_plasma_energy_over_polarisations_eV": 1.7, "polarisation_of_plasmon_and_onset": "across c", "lowest_plasmon_eV": 14.25, "interband_onset_eV": null, "reflectance_percent": {"450 nm": 46, "550 nm": 52, "633 nm": 56, "650 nm": 57}, "permittivity_at_633_nm": {"ε1": -3.5, "ε2": 18}, "interband_ε2": {"0.5 eV": 74, "0.75 eV": 40, "1 eV": 37, "1.25 eV": 32, "1.5 eV": 30, "2 eV": 17, "3 eV": 12, "5 eV": 8.6}, "plasmonic_quality_−ε1/ε2_at_633_nm": 0.19, "colour_CIELAB": {"L*": 77, "a*": 1, "b*": 6, "C*": 6}, "sunlight_absorbed_by_an_opaque_piece_percent": 42, "daylight_through_a_10_nm_film_percent": 28, "width_of_hyperbolic_range_eV": 0.0, "absorption_of_a_small_sphere_in_water_um2_per_um3": {"400 to 700 nm": 18, "700 to 1350 nm": 4.9}, "mean_interband_ε2_from_800_to_2500_nm": 39}, "structure": {"cell": {"a": 4.233, "c": 10.458}, "sites": [["La", "2g", 0, 0.5, 0.2579], ["Rh", "1a", 0, 0, 0], ["Rh", "1b", 0.5, 0.5, 0], ["Rh", "2g", 0, 0.5, 0.6463], ["Pt", "1c", 0.5, 0.5, 0.5], ["Ge", "1d", 0, 0, 0.5], ["Ge", "2g", 0, 0.5, 0.8779]], "relaxed_in": "r²SCAN", "starting_structure": "a calculated one from the Alexandria database"}, "ground_state": {"method": "r²SCAN", "program": "dft", "energy_above_hull_meV_per_atom": 102, "magnetic_order": "none"}, "notes_on_the_results": {"notes": ["The free electrons' plasma energy is 3.19 eV (3.7 across c and 1.7 along c). The plasmon is given for light polarised across c, where the crystal conducts best. That polarisation's ε₁ first rises through zero at 1.28 eV, but with an ε₂ of 28 that is too damped to count as a plasmon. The lowest zero that is sharp, or has little loss, is the plasmon at 14.25 eV.", "For light polarised across c, the ε₂ of the transitions between bands is already over 1 at 0.3 eV, the lowest energy that is looked at, so no onset is given. A clear window, in which it stays under 1 just above the plasmon, is looked for only where the plasmon lies under 5 eV.", "At 633 nm, depending on the polarisation, it reflects 58% across c and 53% along c, a contrast of 5 points.", "The absorption of a small sphere of it in water has no strong, clear peak between 0.5 and 5 eV, but rises to 53 μm² per μm³ by 5 eV. The sphere's plasmon needs ε₁ near −3.5 and a small ε₂.", "From 3.64 eV to 4.50 eV, ε₁ is negative for one polarisation and positive for another, and that is the widest of several such stretches. But to count as hyperbolic it has to be larger in size than ε₂ in both, and no such range is 0.05 eV wide. Within that stretch it comes nearest at 3.84 eV, where ε is −0.49 + 9.8i across c and 1.3 + 8.7i along c."]}, "run_times": {"this_property": ["r²SCAN single point with independent-particle optics (10 atoms, 300 k-points, 75-point k-mesh for the optics, 183 bands, k·p interpolation between the k-points): 2.1 min on 4 vCPUs (Intel Xeon)."]}}